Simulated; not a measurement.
{"step": "Ru(cyclo[CH2CHCHCHCHCH])* → Ru* + cyclo[CH2CHCHCHCHCH]*", "covered_by": "Si*, 14 in the cell, or 14.4 a nm²", "face": "CsCl-type RuSi(110)", "about": "Part of a network of reactions for the thermal atomic layer deposition of RuSi on itself. The slab was cut from the crystal at rev-vdW-DF2's lattice (a = 2.931 Å), and is 6.3 Å thick, with its lowest 50% of atoms held and Ru and Si outermost. In rev-vdW-DF2 it had the lowest surface energy of 8 endings of 5 low-index faces that aren't polar, each in its smallest cell, at chemical potentials midway between those of the film's equilibria with its two neighbouring solids. In rev-vdW-DF2's tests of this slab with Cl, CO and an adatom, a finer k-mesh than the energies' moved an energy of adsorption by up to 0.03 eV (1.5%), a wider cell (where the site was the same) by 0.02 eV (1.1%), and more held layers by 0.04 eV (2.2%), where the percentages are of those energies' mean size. The film is taken to be this form of the crystal, though it may grow in another, or be amorphous.", "method": "Plane-wave PAW DFT in our DFT code. rev-vdW-DF2 made the structures and vibrations, from starts that learned potentials proposed, and r²SCAN+rVV10, optB88-vdW and RPBE are single points on those structures. optB88-vdW is close kin to rev-vdW-DF2, so their agreement shows little. RPBE has no dispersion, so it binds large fragments too weakly, to the slab and to each other. A star marks what is adsorbed. Energies are electronic, with no zero-point energy unless they say so. PET-MAD ran with D3 dispersion. The slab is Ru32Si32, with its lowest 32 atoms held, in a cell of 0.97 nm² by 27.5 Å, with a dipole correction. Its k-mesh is 2×2 shifted for structures and 3×3 for energies, which are extrapolated from a Gaussian smearing of 0.2 eV. Each energy had a search for lower electronic states. rev-vdW-DF2's also tested for a magnet, and the other methods have spin only where it found one. In a bond or a structure the slab's atoms are marked (s) and the layer's (l), and z is from the slab's highest atom under the layer alone. Atoms count as bonded within 1.22 times the sum of their covalent radii plus 0.1 Å, and hollows of different stacking aren't told apart. Wavenumbers are with the slab held still, so by the reduced mass the stretch of a bond to one of its atoms is too low, by up to about half where that atom is much the lighter. The layer is held still too, so the stretch of a heavy atom's bond to one of its light atoms can be several times too low. The layer serves as the surface. Its atoms stay near their places in the lowest arrangement found in which all touch the slab, and none of the slab's moves by over about 1.8 Å. Each energy is taken against that layer alone. Whatever the equation names is added to the whole layer. Whether such a layer would form, or last at a process's temperature, isn't tested here. Each reactant and product is at its lowest found, in a cell of its own with the whole layer.", "the_layer_alone_in_rev-vdW-DF2": {"copies_by_their_bonds": {"Si to 1 Ru and 1 Si": 10, "Si to 2 Ru and 1 Si": 4}, "contacts_of_bonding_length_between_copies": {"Si–Si": 22}}, "search": "The learned potential PET-MAD began 64 scans, and refined the lowest. DFT tried 4 of its lowest paths, and a lower one may exist. Moves between sites are taken to be faster than the step.", "known_errors": ["Against 15 barriers of small molecules on Ru, Rh, Ir and NiAl, derived from measurements (three are those of functionals that match molecular beams, one of them RPBE), the mean absolute error was 0.41 eV (46% of the mean size) in rev-vdW-DF2, 0.50 (55%) in r²SCAN+rVV10, 0.35 (39%) in optB88-vdW and 0.16 (18%) in RPBE. On average rev-vdW-DF2 put the 7 from the gas 0.56 eV (77%) too low, the 5 splittings on the surface 0.29 eV (31%) too low and the 3 recombinations 0.28 eV (22%) too high. In rev-vdW-DF2, 29 differences between them of over 0.2 eV (0.87 on average) were 58% off, and 86% had the right sign. So rev-vdW-DF2 missed our pass mark (0.2 eV and 25%, with differences under 50% off and 85% right in sign). RPBE met it. Trends between faces are barely tested. No measured case had a halogen, a precursor or a large ligand, or was on Mo or a silicide.", "In all 26 whole reactions that were checked against tabulated enthalpies (of metal halides, carbonyls and RuO₄), all four methods put the way from the gaseous precursor to the film too far uphill, by a mean 1.6 to 1.9 eV a molecule (47% to 57% of the mean size). Their spread doesn't show this error, and how it's shared among the steps is unknown.", "That check is of clean faces. Among spectators only two values were checked, water's binding among O on Ru and CO's barrier to burning among O on Rh (with 0.44 of a layer, against the measured 0.5), and the mean absolute error was 0.18 eV (20% of the mean size) in rev-vdW-DF2, 0.33 (37%) in r²SCAN+rVV10, 0.18 (21%) in optB88-vdW and 0.27 (30%) in RPBE. These are too few for a pass.", "A lower arrangement may exist. A fragment that is no step's reactant has seldom had such a start.", "Of 161 random states and tops on covered faces, a search twice as long from another seed found one lower by over 0.1 eV for 29 (18%), by 1.12 eV at most, and only a higher one for 25. It found one for 1 of the 2 that had none.", "In 14 random cases with no spin in the narrower cells, VASP's r²SCAN+rVV10 gave the saddles' heights over their two ends within 0.008 eV of this program's on average (1.0% of their mean size), and 0.04 eV at worst."], "outcome": "On the lowest proposed path DFT couldn't converge this step's saddle, so the barrier is only an estimate, which may be too high or too low. The top is no stationary point: DFT relaxed it with its reacting coordinates held where PET-MAD's path was highest, and with springs on any other bond within the adsorbate that was about to part. Its distances from the slab were held too, as a first relaxation slid away from that point or was otherwise unsound. ", "top_above_the_reactants_eV": {"clean": {"rev-vdW-DF2": 1.92, "r²SCAN+rVV10": 1.97, "optB88-vdW": 1.77, "RPBE": 2.35}}, "top_above_the_products_eV": {"clean": {"rev-vdW-DF2": 0.82, "r²SCAN+rVV10": 0.93, "optB88-vdW": 0.65, "RPBE": 0.75}}, "reaction_energy_eV": {"covered": {"rev-vdW-DF2": -0.04, "r²SCAN+rVV10": 0.04, "optB88-vdW": -0.17, "RPBE": 0.35, "range": "0.52 eV, 347% of their mean size (0.21 eV without RPBE)", "signs": "differ"}, "clean": {"rev-vdW-DF2": 1.1, "r²SCAN+rVV10": 1.04, "optB88-vdW": 1.13, "RPBE": 1.6}}, "in_rev-vdW-DF2": {"apart": {"Ru(cyclo[CH2CHCHCHCHCH])*": "Ru to 4 Si", "Ru*": "Ru to 2 Ru and 6 Si", "cyclo[CH2CHCHCHCHCH]*": "C to 1 Si (×3)"}, "at_the_top": {"bonds_to_the_slab_Å": {"Ru1–Si(l)": [2.25, 2.3, 2.32, 2.36]}, "own_bonds_Å": {"C2–C4": 1.42, "C4–C6": 1.37, "C6–C8": 1.49, "C8–C11": 1.49, "C2–C13": 1.42, "C11–C13": 1.37}, "bader_charge_e": -1.05, "bader_charges_e": {"Ru1": -1.08, "C2": -0.04, "C4": -0.02, "C6": -0.04, "C8": 0.03, "C11": -0.05, "C13": -0.01}, "work_function_eV": {"the_layer_alone": 4.31, "with_it": 3.93}, "moment_of_the_cell_μB": 0.86, "wavenumbers_cm-1": "20 31 33 77 85 94 167 178 187 211 368 508 548 578 623 704 769 858 886 933 946 950 970 978 1096 1126 1137 1165 1300 1328 1354 1391 1416 1495 1568 2729 2814 3044 3058 3069 3077 3098", "structure_Å": "Ru1 0.00 0.00 3.45; C2 0.85 -4.37 5.62; H3 1.94 -4.44 5.61; C4 0.06 -5.55 5.61; H5 0.55 -6.52 5.57; C6 -1.31 -5.49 5.63; H7 -1.90 -6.41 5.61; C8 -2.04 -4.19 5.66; H9 -2.73 -4.16 6.53; H10 -2.76 -4.13 4.80; C11 -1.15 -2.99 5.68; H12 -1.62 -2.00 5.72; C13 0.22 -3.11 5.66; H14 0.84 -2.20 5.68; Si(l) -1.85 -0.52 2.08; Si(l) 0.25 -1.99 2.29; Si(l) -0.58 1.59 1.96; Si(l) 2.07 0.46 2.56"}}, "run_times": ["a search for a fragment's layers with the learned potential PET-MAD (84 atoms): 1,604 s on 16 vCPUs (AMD EPYC).", "anneals by molecular dynamics, and relaxations with a learned potential, and not DFT (78 atoms): 102 s on one shared H100.", "relaxations with a learned potential, and not DFT (78 atoms): 2 s on one shared H100.", "rev-vdW-DF2 relaxation of a slab in our DFT code, 5 runs (78 atoms): 53 to 91 s each on 16 vCPUs (AMD EPYC).", "rev-vdW-DF2 single point on a slab in our DFT code, with a search for lower electronic states, 4 runs (78 to 92 atoms): 35 to 351 s each on 16 vCPUs (AMD EPYC, Intel Xeon).", "a search for a fragment's poses with the learned potential PET-MAD (92 atoms): 727 s on 16 vCPUs (Intel Xeon).", "a search for a step's saddles with the learned potential PET-MAD (92 atoms): 5,288 s on 16 vCPUs (AMD EPYC).", "rev-vdW-DF2 search for a saddle and its ends in our DFT code, with the learned potential PET-MAD choosing the steps (92 atoms): 4,831 s on 16 vCPUs (Intel Xeon).", "r²SCAN+rVV10 single point on a slab in our DFT code, with a search for lower electronic states, 2 runs (78 to 92 atoms): 134 to 1,209 s each on 16 vCPUs (Intel Xeon).", "optB88-vdW single point on a slab in our DFT code, with a search for lower electronic states, 2 runs (78 to 92 atoms): 30 to 224 s each on 16 vCPUs (AMD EPYC).", "RPBE single point on a slab in our DFT code, with a search for lower electronic states, 2 runs (78 to 92 atoms): 29 to 203 s each on 16 vCPUs (AMD EPYC, Intel Xeon).", "rev-vdW-DF2 relaxation of a held top in our DFT code, with the learned potential PET-MAD choosing the steps (92 atoms): 197 s on 16 vCPUs (Intel Xeon).", "rev-vdW-DF2 force constants of an adsorbate by finite differences in our DFT code, 3 runs (92 atoms): 575 to 1,686 s each on 16 vCPUs (AMD EPYC, Intel Xeon)."]}